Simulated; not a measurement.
{"formula": "CrMn6Ge6", "space_group": "P6/mmm", "property": "magnetic ground state among collinear orders", "method": {"name": "r²SCAN", "program": "dft", "known_error": "On metals of V to Ni other than oxides and halides in our tests, it told rightly whether a magnet has a net moment or is an antiferromagnet in 82 of 96, made strong magnets' net moments 14% too large on average, and gave moments to 13 of 22 that have no magnetic order. Its competing phases and elements may have used any of our builds. Put on one zero, their energies agreed within 0.13 meV per atom in nine of ten, but about one magnetic run in fifty ended in another state."}, "notes": ["The moments are spins alone, and a site's is that within a sphere whose radius is about 0.4 of its atom's shortest bond.", "A label such as Ge1 counts that element's sites, in the structure's order.", "Moments that are too large can reverse the polarisation's sign, as they do in iron.", "r²SCAN puts the magnetic metals Cr, Fe and Co too low in energy beside many of their compounds, so one that has been made can seem unstable, most of all where that element is among its competing phases.", "In our tests r²SCAN made most magnetic metals' net moments too large, a few by over half. A weak moment can be several times too large, and even a large one may not be real."], "caution": "Some of these results are doubtful; see the notes after them.", "structure": {"cell": {"a": 5.096, "c": 8.136}, "sites": [["Cr", "1a", 0, 0, 0], ["Mn", "6i", 0.5, 0, 0.2501], ["Ge", "2c", "1/3", "2/3", 0], ["Ge", "2d", "1/3", "2/3", 0.5], ["Ge", "2e", 0, 0, 0.3283]], "relaxed_in": "r²SCAN", "starting_structure": "a calculated one, made by putting other elements into a structure from the Materials Project or the Crystallography Open Database and relaxing it with the learned potential PET-OMat"}, "values": {"magnetic_order": "ferrimagnetic", "kind_of_order_is_decided_in_this_method": true, "net_moment_μB_per_formula_unit": 9.84, "magnetisation_T": 0.63, "site_moments_μB": {"Cr": -3.68, "Mn": 2.43, "Ge1": -0.09, "Ge2": -0.12, "Ge3": -0.14}, "spin_polarisation_at_fermi_level_percent": -36, "list_of_orders": [{"order": "the ground state's order (spins opposed in none of the Mn–Mn pairs at 2.57 Å, all of the Cr–Mn pairs at 3.27 Å and none of the Mn–Mn pairs at 4.03 Å)", "energy_meV_per_magnetic_atom": -34}, {"order": "parallel spins", "energy_meV_per_magnetic_atom": 0}, {"order": "spins opposed in none of the Mn–Mn pairs at 2.57 Å, all of the Cr–Mn pairs at 3.27 Å and all of the Mn–Mn pairs at 4.03 Å", "energy_meV_per_magnetic_atom": 1.4}]}, "ground_state": {"method": "r²SCAN", "program": "dft", "energy_above_hull_meV_per_atom": 56}, "notes_on_the_results": {"notes": ["By their coarse meshes of k-points, the list's energies can be several meV off.", "The polarisation is averaged over about 0.1 eV, and is negative since it favours the minority spin.", "Spins are parallel out to 2.55 Å, and opposed in all of the Cr–Mn pairs at 3.26 Å and in none of the Mn–Mn pairs at 4.07 Å.", "This is the lowest state found from 22 collinear starts. The list's distances and energies, per Cr or Mn atom, are from rougher runs with fewer k-points, on the structure relaxed from parallel spins. With the two compared states relaxed and with the full k-points, this state lies 38 meV per Cr or Mn atom below parallel spins. The list leaves out further states, from +17.3 up."]}}